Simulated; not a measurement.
{"formula": "DyPtAs", "space_group": "P6_3/mmc", "property": "electric field gradients and quadrupole couplings", "method": {"name": "r²SCAN", "program": "our DFT code", "known_error": "In our tests on 74 crystals, 83 quadrupole couplings of various elements lay typically 10% from the measured ones, and within 25% four times in five, though small ones can be far off."}, "notes": ["The gradients are for atoms at rest. Vzz is the tensor's principal value of largest size. A coupling is the size of eQVzz/h, for the isotope's tabulated quadrupole moment Q (Stone, IAEA, INDC(NDS)-0833, 2021). A site's number counts its element's sites in the structure's order.", "Spin–orbit coupling is left out, which can move the gradients at and beside Pt. In our tests it moved some heavy elements' by next to nothing, and Bi's in Bi₂Se₃ by over half.", "In our tests on five metals of lanthanides with 4f in the core, each relaxed in both codes, our DFT code's and VASP's gradients at atoms other than the lanthanide and Pt differed by up to a quarter, and small ones and their asymmetries by more.", "Any hyperfine field from the 4f moments of Dy is left out.", "The remaining notes are on the crystal's structure and ground state.", "Dy is calculated as trivalent, with its 4f electrons held in the core, so their moment and levels are left out. Its PAW file is pslibrary's, regenerated with an added f projector that was set by agreement with VASP.", "The ground state's values with spin–orbit coupling are our DFT code's without it, plus the changes that VASP finds in r²SCAN, since our DFT code can't add it with our PAW files that hold 4f electrons in the core."], "caution": "Some of these results are doubtful; see the notes after them.", "structure": {"cell": {"a": 4.265, "c": 15.238}, "sites": [["Dy", "2a", 0, 0, 0], ["Dy", "2b", 0, 0, 0.25], ["Pt", "4f", "1/3", "2/3", 0.1354], ["As", "4f", "1/3", "2/3", 0.6165]], "relaxed_in": "r²SCAN", "starting_structure": "a calculated one from the Materials Project"}, "values": {"sites": {"Dy1": {"Vzz_1e21_V_per_m2": null}, "Dy2": {"Vzz_1e21_V_per_m2": null}, "Pt": {"Vzz_1e21_V_per_m2": null}, "As": {"Vzz_1e21_V_per_m2": -9.7, "asymmetry": 0.0, "Vzz_axis": "along c", "isotope": "75As", "quadrupole_coupling_size_MHz": 72.9, "highest_NQR_line_MHz": 36.5}}}, "ground_state": {"method": "r²SCAN", "program": "our DFT code", "energy_above_hull_meV_per_atom": 0, "magnetic_order_without_4f_moments": "none"}, "notes_on_the_results": {"notes": ["In 10²¹ V/m², Vzz comes out as +1.75 (asymmetry 0.00) at Dy1 and +2.18 (asymmetry 0.00) at Dy2. That isn't given as a value, since the 4f electrons are frozen as a round shell, which leaves out their own gradient.", "In 10²¹ V/m², Vzz comes out as +30.0 (asymmetry 0.00) at Pt. That isn't given as a value, since it's what is left of large parts that cancel, on which our codes have disagreed.", "By Löwdin's projections, As's p orbital along the axis of Vzz holds 1.40 electrons, and the two across it 1.24 each on average. These counts move charge from anions to cations, so they compare only between sites with like neighbours, and to about 0.03 electron. In our tests an imbalance of under 0.2 electron followed the gradient poorly.", "The remaining notes are on the crystal's structure and ground state.", "Learned potentials relaxed some other structures of this formula and put them higher, and DFT didn't calculate them, so one may still be lower."]}, "run_times": {"this_property": ["Our DFT code, r²SCAN single point with electric field gradients (12 atoms, 1,125 k-points): 13 s on 16 vCPUs (AMD EPYC).", "Our DFT code, r²SCAN single point with electric field gradients (12 atoms, 576 k-points): 22 s on 4 vCPUs (AMD EPYC).", "Our DFT code, r²SCAN single point (12 atoms, 576 k-points): 32 s on 4 vCPUs (AMD EPYC).", "Together these used 7.1 vCPU-minutes."]}}